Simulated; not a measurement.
{"formula": "HfZrO4", "space_group": "P2_1", "property": "a dopant's or impurity's charge states, levels and formation energy", "of": {"defect": "interstitial Co"}, "series": ["Guests between the atoms in HfZrO4 (P2_1)", "Co between the atoms in different crystals"], "results": {"r²SCAN": {"method": {"name": "r²SCAN supercell at one k-point, searched from several starting structures in PBEsol, corrected for its size, and set against HSE06's band edges, with the energies of the states that are stable or nearly so from a larger supercell of 192 atoms", "program": "VASP 6.6.1 for the supercells and the alignment of the band edges, and our DFT code for the host's permittivities, gap in HSE06 and competing phases, with our own scripts for the search, the relaxations and the size correction", "known_error": "As it's run here, against 10 measured levels of interstitials (all in Si or Ge), this method was 0.08 eV off on average, or 7% of the gap (18% at worst), where guessing mid-gap is 27% off. Any that it didn't find in the gap (2) count as at its edge. That passed our mark. The tests of the method as it's run here weren't blind: the calculation, and our rules for which values count, were refined after results on those cases had been seen, though nothing was fitted to them. Formation energies were checked only for 8 interstitial 3d metals in Si, and were 0.43 eV (16%) from measured ones on average, and mostly too low.", "formation_energies": "They are VASP's, all lowered by 0.03 eV, which is our DFT code's difference from it on single points at a charge of +1, each with its own elements. That is because VASP's PAW files here are lighter. At a charge of +5 the shifted energy still lies about 0.17 eV above our DFT code's."}, "values": {"host_band_gap_in_HSE06_eV": 5.71, "stable_charges": [3, 2, 1, 0, -1, -3], "further_charges_may_be_stable": true, "transition_levels": [{"charges": "+3/+2", "above_valence_band_eV": 1.89, "below_conduction_band_eV": 3.81}, {"charges": "+2/+1", "above_valence_band_eV": 2.65, "below_conduction_band_eV": 3.06}, {"charges": "+1/0", "above_valence_band_eV": 3.92, "below_conduction_band_eV": 1.78}, {"charges": "0/-1", "above_valence_band_eV": 4.66, "below_conduction_band_eV": 1.05}, {"charges": "-1/-3", "above_valence_band_eV": 4.99, "below_conduction_band_eV": 0.72}], "formation_energy_with_fermi_level_at_valence_band_top_eV": {"+3": -4.59, "+2": -2.7, "+1": -0.05, "0": 3.87, "-1": 8.52, "-2": 13.56, "-3": 18.5}, "formation_energy_with_fermi_level_in_mid_gap_eV": 2.8, "growth_for_these_energies": {"favours_the_defect": "most", "chemical_potentials_from_elements_at_0_K_eV": {"Co": 0.0}, "in_equilibrium_with": ["elemental Co"]}, "unpaired_electrons": {"+3": 0, "+2": null, "+1": 2, "0": 1, "-1": 0, "-3": 0}}, "bader_charges": {"method": "Bader's partition of r²SCAN's density in our DFT code, on VASP's structures and spins, in units of e. They are usually much smaller than formal charges.", "by_the_cell's_charge": {"+5": {"guest": 1.55, "nearest_neighbours": [{"element": "O", "count": 6, "mean_charge": -1.19, "in_the_perfect_crystal": -1.36}]}, "+4": {"guest": 1.52, "nearest_neighbours": [{"element": "O", "count": 6, "mean_charge": -1.21, "in_the_perfect_crystal": -1.36}]}, "+3": {"guest": 1.35, "nearest_neighbours": [{"element": "O", "count": 6, "mean_charge": -1.26, "in_the_perfect_crystal": -1.36}]}, "+2": {"guest": 1.07, "nearest_neighbours": [{"element": "O", "count": 5, "mean_charge": -1.3, "in_the_perfect_crystal": -1.36}]}, "+1": {"guest": 0.81, "nearest_neighbours": [{"element": "O", "count": 5, "mean_charge": -1.35, "in_the_perfect_crystal": -1.36}]}, "0": {"guest": 0.47, "nearest_neighbours": [{"element": "O", "count": 5, "mean_charge": -1.34, "in_the_perfect_crystal": -1.36}]}, "−1": {"guest": 0.12, "nearest_neighbours": [{"element": "O", "count": 4, "mean_charge": -1.34, "in_the_perfect_crystal": -1.36}]}, "−3": {"guest": -0.39, "nearest_neighbours": [{"element": "Zr", "count": 1, "mean_charge": 2.3, "in_the_perfect_crystal": 2.69}, {"element": "O", "count": 3, "mean_charge": -1.34, "in_the_perfect_crystal": -1.35}]}}}, "second_code": {"method": "Our DFT code repeated the stable states in r²SCAN as single points on VASP's structures and spins, with its own PAW files and its own energies of the elements. It then searched each for a lower electronic state, with the spin free and the atoms held. The structures, the band edges, any change in a larger supercell and any hydrogen-like estimate are taken from the first calculation, so those aren't checked.", "levels_above_valence_band": {"(+3/+2)": {"VASP_eV": 1.89, "dft_eV": 1.91, "difference_as_percent_of_the_gap": 0.2}, "(+2/+1)": {"VASP_eV": 2.65, "dft_eV": 2.66, "difference_as_percent_of_the_gap": 0.3}, "(+1/0)": {"VASP_eV": 3.92, "dft_eV": 3.95, "difference_as_percent_of_the_gap": 0.6}, "(0/−1)": {"VASP_eV": 4.66, "dft_eV": 4.7, "difference_as_percent_of_the_gap": 0.8}, "(−1/−3)": {"VASP_eV": 4.99, "dft_eV": 5.01, "difference_as_percent_of_the_gap": 0.4}}, "formation_energy_from_the_elements_in_mid_gap": {"VASP_eV": 2.83, "dft_eV": 2.8, "difference_as_percent": -1.1}, "search_by_charge": {"+5": "It found no state more than 0.05 eV lower.", "+4": "It found no state more than 0.05 eV lower.", "+3": "It found no state more than 0.05 eV lower.", "+2": "It found no state more than 0.05 eV lower.", "+1": "It found no state more than 0.05 eV lower.", "0": "It found no state more than 0.05 eV lower.", "−1": "It found no state more than 0.05 eV lower.", "−3": "It found no state more than 0.05 eV lower."}}, "g0w0": {"method": "Our DFT code ran G₀W₀ from r²SCAN, without spin–orbit coupling, on the host's own cell, with a k-mesh of 3×3×3, and on the defect's closed shells, with the supercell's 96 sites and one k-point. A closed shell's quasiparticle gives the level with the atoms held, and our own code corrects that for the cell's size, taking its charge as a point. VASP's energy of the relaxation that follows is added where an electron leaves, and subtracted where one arrives. A level that takes several electrons at once is the mean of its steps. These levels weren't converged in the cell's size or checked against measurements, and a d or f level can depend strongly on the functional from which G₀W₀ starts.", "host's_gap_eV": 6.01, "levels": {"(+3/+2)": {"r²SCAN's_level_as_percent_of_HSE06's_gap": 33, "G₀W₀'s_level_above_its_valence_band_eV": 1.93, "as_percent_of_its_gap": 32, "steps": [{"from_charge": 3, "to_charge": 2, "G₀W₀'s_level_with_the_atoms_held_eV": 3.54, "r²SCAN's_relaxation_energy_eV": 1.41, "change_in_a_larger_supercell_eV": -0.2}]}, "(0/−1)": {"r²SCAN's_level_as_percent_of_HSE06's_gap": 82, "G₀W₀'s_level_above_its_valence_band_eV": 4.71, "as_percent_of_its_gap": 78, "steps": [{"from_charge": -1, "to_charge": 0, "G₀W₀'s_level_with_the_atoms_held_eV": 3.32, "r²SCAN's_relaxation_energy_eV": 1.41, "change_in_a_larger_supercell_eV": -0.01}]}}}}, "HSE06": {"method": {"name": "HSE06 supercell at one k-point, with the atoms relaxed from where r²SCAN left them after a search in PBEsol, and also from where the other hybrid did, and corrected for its size, with r²SCAN's changes of energy in a larger supercell of 192 atoms", "program": "Our DFT code, after the semilocal runs in VASP 6.6.1, with our own scripts for the search, the relaxations and the size correction", "known_error": "As it's run here, against 9 measured levels of interstitials (all in Si or Ge), this method was 0.13 eV off on average, or 12% of the gap (28% at worst), where guessing mid-gap is 26% off. Any that it didn't find in the gap (2) count as at its edge. That missed our pass mark, since it lacked over a fifth of the levels. It gave no value for 1 more. The tests of the method as it's run here weren't blind: the calculation, and our rules for which values count, were refined after results on those cases had been seen, though nothing was fitted to them."}, "values": {"host_band_gap_eV": 5.74, "stable_charges": null, "transition_levels": [{"charges": "+4/+3", "above_valence_band_eV": null, "below_conduction_band_eV": null}, {"charges": "+3/+2", "above_valence_band_eV": 1.62, "below_conduction_band_eV": 4.12}, {"charges": "+2/+1", "above_valence_band_eV": 2.84, "below_conduction_band_eV": 2.9}, {"charges": "+1/0", "above_valence_band_eV": 4.33, "below_conduction_band_eV": 1.41}, {"charges": "0/-2", "above_valence_band_eV": 5.04, "below_conduction_band_eV": 0.7}, {"charges": "-2/-3", "above_valence_band_eV": 5.46, "below_conduction_band_eV": 0.28}], "capture_of_a_carrier": {"charge_before": 2, "captures": "electron", "zero_phonon_line_eV": 2.9, "relaxation_energy_eV": 0.95, "mean_phonon_energy_meV": 63, "huang_rhys_factor": 14.9, "classical_barrier_to_nonradiative_capture_eV": 1.0, "emission_peak_if_radiative_eV": 1.95, "emission_width_at_300_K_eV": 0.63}}}, "DD-RSH-CAM": {"method": {"name": "DD-RSH-CAM supercell at one k-point, with the atoms relaxed from where r²SCAN left them after a search in PBEsol, and also from where the other hybrid did, and corrected for its size, with r²SCAN's changes of energy in a larger supercell of 192 atoms", "program": "Our DFT code, after the semilocal runs in VASP 6.6.1, with our own scripts for the search, the relaxations and the size correction", "known_error": "As it's run here, against 9 measured levels of interstitials (all in Si or Ge), this method was 0.23 eV off on average, or 20% of the gap (54% at worst), and mostly too high, where guessing mid-gap is 26% off. Any that it didn't find in the gap (2) count as at its edge. That missed our pass mark, since it lacked over a fifth of the levels. It gave no value for 1 more. The tests of the method as it's run here weren't blind: the calculation, and our rules for which values count, were refined after results on those cases had been seen, though nothing was fitted to them."}, "values": {"host_band_gap_eV": 6.72, "stable_charges": [3, 2, 1, 0, -1, -2, -3], "further_charges_may_be_stable": true, "transition_levels": [{"charges": "+3/+2", "above_valence_band_eV": 1.25, "below_conduction_band_eV": 5.47}, {"charges": "+2/+1", "above_valence_band_eV": 4.43, "below_conduction_band_eV": 2.29}, {"charges": "+1/0", "above_valence_band_eV": 5.45, "below_conduction_band_eV": 1.27}, {"charges": "0/-1", "above_valence_band_eV": 5.6, "below_conduction_band_eV": 1.12}, {"charges": "-1/-2", "above_valence_band_eV": 6.01, "below_conduction_band_eV": 0.71}, {"charges": "-2/-3", "above_valence_band_eV": 6.72, "below_conduction_band_eV": 0.0}], "capture_of_a_carrier": {"charge_before": 1, "captures": "hole", "zero_phonon_line_eV": 4.43, "relaxation_energy_eV": 1.13, "mean_phonon_energy_meV": 64, "huang_rhys_factor": 17.5, "classical_barrier_to_nonradiative_capture_eV": 2.42, "emission_peak_if_radiative_eV": 3.3, "emission_width_at_300_K_eV": 0.69}}}}, "formation_energy_from_the_elements_in_mid_gap": {"about": "The guest comes from its element at 0 K, and any atom that it replaces returns to its own, so no compound limits their chemical potentials. The Fermi level is in the middle of HSE06's gap, and each method has its own lowest charge there. The elements have r²SCAN's structures and magnetic orders in each method, but for weak moments and moves worth under 0.05 eV, and any change that r²SCAN found in a larger supercell is added in each. Unless it's noted otherwise, the r²SCAN and rev-vdW-DF2 values are VASP's, shifted by our DFT code's difference from it on single points in r²SCAN. The HSE06 value comes from the same code and supercells as its levels, with no dispersion forces. The rev-vdW-DF2 value comes from single points in VASP on r²SCAN's structures and spins, at each charge within 0.5 eV of the lowest in r²SCAN. HSE06's and rev-vdW-DF2's formation energies haven't been checked against measurements.", "r²SCAN": {"program": "VASP, shifted towards our DFT code", "charge": 1, "energy_eV": 2.8}, "HSE06": {"no_value": "It isn't settled in this method."}, "rev-vdW-DF2": {"program": "VASP, shifted towards our DFT code", "charge": 1, "energy_eV": 3.26}, "agreement": {"on_the_sign": "they agree", "spread_eV": 0.46, "spread_as_percent_of_the_mean_size": 15}}, "explaining_quantities": {"about": "These are for the first supercell, and the charges that came out stable, except those whose energy is only an estimate. Each functional relaxes from the last one's structure, and stops once it's predicted to gain under 8 meV more (16 in r²SCAN, after its first step), so distances may be a few hundredths of an Å off its own minimum, or still the last one's. One k-point can split bonds that should be equal, by as much as 6% for a soft centre in a narrow gap, and so a splitting of that size doesn't show a real distortion. A guest's move off its site may be false too. Orbitals are Kohn–Sham ones at the supercell's one k-point, which misses the band edges, and count from that functional's own valence-band top with no correction for the cell's charge, so they aren't transition levels. The nearest atoms needn't all be bonded.", "host_band_edges_on_r²SCAN's_structure_with_the_mean_potentials_aligned": {"r²SCAN": {"valence_band_top_eV": 0.0, "conduction_band_bottom_eV": 4.57}, "HSE06": {"valence_band_top_eV": -0.73, "conduction_band_bottom_eV": 4.98}}, "host_static_permittivity_in_r²SCAN_principal_values": [20.5, 24.6, 25.8], "r²SCAN": {"moments_and_shares": "within VASP's atomic spheres", "by_charge": {"+5": {"is_settled": false, "nearest_atoms_Å": {"O": [1.82, 1.83, 1.84, 1.88, 1.9, 1.92]}, "largest_move_of_a_host_atom_Å": 0.77, "the_cell's_moment_μB": 2, "moment_on_the_guest_μB": 0.73, "highest_filled_orbital": {"eV": -0.15, "percent_on_the_guest": 1}, "lowest_empty_orbital": {"eV": 0.32, "percent_on_the_guest": 59}}, "+4": {"is_settled": false, "nearest_atoms_Å": {"O": [1.82, 1.83, 1.87, 1.87, 1.92, 1.94]}, "largest_move_of_a_host_atom_Å": 0.76, "the_cell's_moment_μB": 1, "moment_on_the_guest_μB": 0.65, "highest_filled_orbital": {"eV": -0.1, "percent_on_the_guest": 10}, "lowest_empty_orbital": {"eV": 0.4, "percent_on_the_guest": 60}}, "+3": {"nearest_atoms_Å": {"O": [1.85, 1.89, 1.89, 1.92, 1.94, 1.94]}, "largest_move_of_a_host_atom_Å": 0.74, "the_cell's_moment_μB": 0, "highest_filled_orbital": {"eV": 0.23, "percent_on_the_guest": 58}, "lowest_empty_orbital": {"eV": 2.6, "percent_on_the_guest": 68}}, "+2": {"is_settled": false, "nearest_atoms_Å": {"O": [1.86, 1.87, 1.91, 1.92, 2.06]}, "largest_move_of_a_host_atom_Å": 0.29, "the_cell's_moment_μB": 1, "moment_on_the_guest_μB": 0.9, "highest_filled_orbital": {"eV": 0.94, "percent_on_the_guest": 77}, "lowest_empty_orbital": {"eV": 2.77, "percent_on_the_guest": 66}}, "+1": {"nearest_atoms_Å": {"O": [1.92, 1.96, 2.04, 2.07, 2.08]}, "largest_move_of_a_host_atom_Å": 0.22, "the_cell's_moment_μB": 2, "moment_on_the_guest_μB": 1.8, "highest_filled_orbital": {"eV": 1.89, "percent_on_the_guest": 84}, "lowest_empty_orbital": {"eV": 3.92, "percent_on_the_guest": 57}}, "0": {"nearest_atoms_Å": {"O": [1.92, 1.97, 2.06, 2.08, 2.1]}, "largest_move_of_a_host_atom_Å": 0.27, "the_cell's_moment_μB": 1, "moment_on_the_guest_μB": 1.27, "highest_filled_orbital": {"eV": 2.65, "percent_on_the_guest": 56}, "lowest_empty_orbital": {"eV": 4.49, "percent_on_the_guest": 9}}, "-1": {"nearest_atoms_Å": {"O": [1.85, 1.95, 1.99, 2.12]}, "largest_move_of_a_host_atom_Å": 0.38, "the_cell's_moment_μB": 0, "highest_filled_orbital": {"eV": 2.68, "percent_on_the_guest": 74}, "lowest_empty_orbital": {"eV": 4.59, "percent_on_the_guest": 1}}, "-3": {"nearest_atoms_Å": {"O": [1.98, 1.98, 2.04], "Zr": [2.32, 2.45]}, "largest_move_of_a_host_atom_Å": 0.83, "the_cell's_moment_μB": 0, "highest_filled_orbital": {"eV": 3.21, "percent_on_the_guest": 50}, "lowest_empty_orbital": {"eV": 4.61, "percent_on_the_guest": 3}}}}, "HSE06": {"moments_and_shares": "Hirshfeld's and Voronoi's, in our DFT code", "by_charge": {"+5": {"is_settled": false, "nearest_atoms_Å": {"O": [1.8, 1.82, 1.83, 1.86, 1.88, 1.89]}, "largest_move_of_a_host_atom_Å": 0.78, "the_cell's_moment_μB": 2, "moment_on_the_guest_μB": 0.94, "highest_filled_orbital": {"eV": -0.15, "percent_on_the_guest": 0}, "lowest_empty_orbital": {"eV": 1.98, "percent_on_the_guest": 26}}, "+4": {"is_settled": false, "nearest_atoms_Å": {"O": [1.82, 1.82, 1.83, 1.87, 1.88, 1.91]}, "largest_move_of_a_host_atom_Å": 0.84, "the_cell's_moment_μB": 1, "moment_on_the_guest_μB": 0.95, "highest_filled_orbital": {"eV": -0.1, "percent_on_the_guest": 0}, "lowest_empty_orbital": {"eV": 2.25, "percent_on_the_guest": 72}}, "+3": {"is_settled": false, "nearest_atoms_Å": {"O": [1.84, 1.88, 1.88, 1.91, 1.92, 1.92]}, "largest_move_of_a_host_atom_Å": 0.76, "the_cell's_moment_μB": 0, "highest_filled_orbital": {"eV": -0.06, "percent_on_the_guest": 6}, "lowest_empty_orbital": {"eV": 4.31, "percent_on_the_guest": 60}}, "+2": {"is_settled": false, "nearest_atoms_Å": {"O": [1.9, 1.98, 2.01, 2.01, 2.15, 2.19]}, "largest_move_of_a_host_atom_Å": 0.38, "the_cell's_moment_μB": 3, "moment_on_the_guest_μB": 2.54, "highest_filled_orbital": {"eV": 0.41, "percent_on_the_guest": 30}, "lowest_empty_orbital": {"eV": 4.41, "percent_on_the_guest": 75}}, "+1": {"is_settled": false, "nearest_atoms_Å": {"O": [1.94, 1.97, 2.07, 2.08, 2.08]}, "largest_move_of_a_host_atom_Å": 0.23, "the_cell's_moment_μB": 2, "moment_on_the_guest_μB": 1.81, "highest_filled_orbital": {"eV": 1.67, "percent_on_the_guest": 76}, "lowest_empty_orbital": {"eV": 5.5, "percent_on_the_guest": 19}}, "0": {"is_settled": false, "nearest_atoms_Å": {"O": [1.93, 1.99, 2.08, 2.08, 2.09]}, "largest_move_of_a_host_atom_Å": 0.3, "the_cell's_moment_μB": 1, "moment_on_the_guest_μB": 1.44, "highest_filled_orbital": {"eV": 3.24, "percent_on_the_guest": 39}, "lowest_empty_orbital": {"eV": 5.6, "percent_on_the_guest": 8}}, "-2": {"is_settled": false, "nearest_atoms_Å": {"O": [1.97, 2.0, 2.05, 2.26], "Zr": [2.41]}, "largest_move_of_a_host_atom_Å": 0.7, "the_cell's_moment_μB": 1, "moment_on_the_guest_μB": 1.32, "highest_filled_orbital": {"eV": 3.77, "percent_on_the_guest": 25}, "lowest_empty_orbital": {"eV": 5.76, "percent_on_the_guest": 3}}, "-3": {"is_settled": false, "nearest_atoms_Å": {"O": [1.97, 1.97, 2.03], "Zr": [2.31, 2.43]}, "largest_move_of_a_host_atom_Å": 0.81, "the_cell's_moment_μB": 0, "highest_filled_orbital": {"eV": 3.64, "percent_on_the_guest": 38}, "lowest_empty_orbital": {"eV": 5.8, "percent_on_the_guest": 2}}}}, "DD-RSH-CAM": {"moments_and_shares": "Hirshfeld's and Voronoi's, in our DFT code", "by_charge": {"+5": {"is_settled": false, "nearest_atoms_Å": {"O": [1.81, 1.83, 1.83, 1.85, 1.87, 1.89]}, "largest_move_of_a_host_atom_Å": 0.76, "the_cell's_moment_μB": 2, "moment_on_the_guest_μB": 1.44, "highest_filled_orbital": {"eV": -0.15, "percent_on_the_guest": 0}, "lowest_empty_orbital": {"eV": 3.6, "percent_on_the_guest": 39}}, "+3": {"nearest_atoms_Å": {"O": [1.83, 1.87, 1.88, 1.89, 1.9, 1.92]}, "largest_move_of_a_host_atom_Å": 0.76, "the_cell's_moment_μB": 0, "highest_filled_orbital": {"eV": -0.09, "percent_on_the_guest": 1}, "lowest_empty_orbital": {"eV": 6.25, "percent_on_the_guest": 51}}, "+2": {"nearest_atoms_Å": {"O": [1.91, 2.0, 2.01, 2.02, 2.13, 2.14]}, "largest_move_of_a_host_atom_Å": 0.42, "the_cell's_moment_μB": 3, "moment_on_the_guest_μB": 2.69, "highest_filled_orbital": {"eV": 0.02, "percent_on_the_guest": 13}, "lowest_empty_orbital": {"eV": 6.7, "percent_on_the_guest": 20}}, "+1": {"nearest_atoms_Å": {"O": [1.97, 2.01, 2.09, 2.09, 2.15, 2.31]}, "largest_move_of_a_host_atom_Å": 0.26, "the_cell's_moment_μB": 2, "moment_on_the_guest_μB": 1.95, "highest_filled_orbital": {"eV": 1.71, "percent_on_the_guest": 73}, "lowest_empty_orbital": {"eV": 6.75, "percent_on_the_guest": 1}}, "0": {"nearest_atoms_Å": {"O": [1.96, 2.02, 2.07, 2.08, 2.08]}, "largest_move_of_a_host_atom_Å": 0.32, "the_cell's_moment_μB": 1, "moment_on_the_guest_μB": 1.76, "highest_filled_orbital": {"eV": 3.87, "percent_on_the_guest": 25}, "lowest_empty_orbital": {"eV": 6.49, "percent_on_the_guest": 9}}, "-1": {"nearest_atoms_Å": {"O": [2.02, 2.09, 2.1, 2.1, 2.11], "Zr": [2.51]}, "largest_move_of_a_host_atom_Å": 0.47, "the_cell's_moment_μB": 2, "moment_on_the_guest_μB": 1.95, "highest_filled_orbital": {"eV": 4.55, "percent_on_the_guest": 19}, "lowest_empty_orbital": {"eV": 6.75, "percent_on_the_guest": 1}}, "-2": {"nearest_atoms_Å": {"O": [1.99, 2.05, 2.07, 2.2], "Zr": [2.47]}, "largest_move_of_a_host_atom_Å": 0.65, "the_cell's_moment_μB": 1, "moment_on_the_guest_μB": 1.82, "highest_filled_orbital": {"eV": 4.58, "percent_on_the_guest": 20}, "lowest_empty_orbital": {"eV": 6.75, "percent_on_the_guest": 2}}, "-3": {"nearest_atoms_Å": {"O": [1.98, 1.98, 2.02], "Zr": [2.42]}, "largest_move_of_a_host_atom_Å": 0.72, "the_cell's_moment_μB": 0, "moment_on_the_guest_μB": 1.63, "highest_filled_orbital": {"eV": 4.92, "percent_on_the_guest": 25}, "lowest_empty_orbital": {"eV": 6.76, "percent_on_the_guest": 2}}}}}, "structure": {"host": {"relaxed_in": "r²SCAN", "relaxed_by": "our DFT code", "cell": {"a": 5.051, "b": 5.078, "c": 5.266, "beta": 90.03}, "sites": [["Hf", "2a", 0.2324, 0, 0.032], ["Zr", "2a", 0.234, 0.501, 0.4687], ["O", "2a", 0.0368, 0.2497, 0.7328], ["O", "2a", 0.0386, 0.7501, 0.7708], ["O", "2a", 0.428, 0.1385, 0.3663], ["O", "2a", 0.4337, 0.6431, 0.1328]], "starting_structure": "an ordered model of a disordered alloy, made by putting other elements into a structure from the Materials Project or the Crystallography Open Database and relaxing it with the learned potential PET-OMat"}, "defect_in_r²SCAN": {"supercell_vectors_Å": [[-0.005, 0.0, 10.532], [10.099, 0.0, 5.265], [-0.002, 10.155, 5.266]], "the_16_nearest_atoms_from_the_guest_by_charge_Å": {"+5, not settled": [["O", 1.04, -1.01, 1.09], ["O", -0.79, 1.04, -1.28], ["O", -1.28, -1.31, -0.2], ["O", 1.14, 1.41, 0.49], ["O", 1.13, -0.79, -1.31], ["O", -1.29, 0.77, 1.19], ["Zr", 0.28, 0.32, 2.59], ["Hf", -2.66, 0.33, -0.52], ["Hf", 0.18, -2.66, -0.76], ["Hf", 2.78, 0.32, -0.49], ["Hf", 0.32, 2.91, -0.83], ["O", 1.65, 1.55, -2.05], ["O", -0.77, -1.62, -2.61], ["Zr", 0.29, 0.3, -3.15], ["O", -0.81, -1.49, 2.89], ["Zr", -2.43, -2.23, 1.91]], "+4, not settled": [["O", -0.82, 1.0, -1.28], ["O", -1.25, -1.34, -0.03], ["O", 1.17, -0.95, 1.11], ["O", 1.14, 1.41, 0.46], ["O", 1.15, -0.81, -1.3], ["O", -1.29, 0.8, 1.2], ["Zr", 0.26, 0.26, 2.59], ["Hf", -2.66, 0.29, -0.5], ["Hf", 0.13, -2.64, -0.84], ["Hf", 2.77, 0.27, -0.46], ["Hf", 0.3, 2.88, -0.85], ["O", 1.61, 1.51, -2.07], ["Zr", 0.24, 0.2, -3.13], ["O", -0.77, -1.68, -2.56], ["O", -0.79, -1.56, 2.83], ["O", -1.37, 3.54, 0.09]], "+3": [["O", 0.86, 1.0, 1.3], ["O", -1.2, -0.97, -1.1], ["O", -1.16, 1.43, -0.47], ["O", 1.32, -1.39, 0.02], ["O", -1.15, -0.83, 1.32], ["O", 1.3, 0.79, -1.2], ["Zr", -0.26, 0.24, -2.54], ["Hf", 2.64, 0.26, 0.51], ["Hf", -0.1, -2.61, 0.84], ["Hf", -2.74, 0.26, 0.45], ["Hf", -0.28, 2.85, 0.86], ["O", -1.6, 1.5, 2.07], ["Zr", -0.23, 0.18, 3.12], ["O", 0.76, -1.7, 2.59], ["O", 0.8, -1.57, -2.82], ["O", 1.39, 3.52, -0.07]], "+2, not settled": [["O", 1.27, -1.05, 0.86], ["O", -0.83, 1.0, -1.34], ["O", 1.2, 1.4, 0.47], ["O", -1.27, -1.45, -0.02], ["O", -1.39, 0.85, 1.27], ["Zr", 0.29, 0.2, 2.44], ["O", 1.64, -1.08, -1.77], ["Hf", -2.59, 0.25, -0.5], ["Hf", 0.31, -2.5, -0.89], ["Hf", 2.75, 0.18, -0.5], ["Hf", 0.32, 2.83, -0.85], ["O", 1.62, 1.47, -2.06], ["O", -0.67, -1.66, -2.59], ["Zr", 0.3, 0.19, -3.16], ["O", -0.7, -1.62, 2.76], ["O", -1.35, 3.49, 0.08]], "+1": [["O", -0.81, 1.07, -1.38], ["O", 1.38, -1.07, 0.88], ["O", -1.33, 0.84, 1.3], ["O", -1.31, -1.6, 0.07], ["O", 1.34, 1.47, 0.58], ["Zr", 0.38, 0.19, 2.41], ["Hf", -2.5, 0.22, -0.46], ["Hf", 0.36, -2.47, -0.81], ["O", 1.7, -1.08, -1.74], ["Hf", 2.78, 0.18, -0.42], ["Hf", 0.38, 2.8, -0.79], ["O", 1.68, 1.46, -1.99], ["O", -0.62, -1.65, -2.53], ["Zr", 0.34, 0.19, -3.1], ["O", -0.63, -1.64, 2.79], ["O", -1.3, 3.49, 0.13]], "0": [["O", -0.81, 1.09, -1.35], ["O", 1.4, -1.09, 0.85], ["O", -1.28, -1.61, 0.1], ["O", 1.34, 1.47, 0.63], ["O", -1.36, 0.86, 1.35], ["Zr", 0.39, 0.16, 2.39], ["Hf", -2.48, 0.19, -0.43], ["Hf", 0.44, -2.39, -0.82], ["Hf", 2.72, 0.15, -0.43], ["Hf", 0.4, 2.79, -0.77], ["O", 1.93, -1.18, -1.87], ["O", 1.73, 1.46, -1.95], ["Zr", 0.39, 0.14, -2.97], ["O", -0.57, -1.7, -2.53], ["O", -0.59, -1.67, 2.8], ["O", -1.27, 3.47, 0.15]], "-1": [["O", 0.93, 0.91, -1.32], ["O", -1.15, -1.27, 0.94], ["O", -1.3, 1.28, 0.8], ["O", 1.4, 0.63, 1.46], ["Zr", 2.46, -0.21, -0.32], ["Hf", -0.25, -0.08, 2.5], ["Zr", -2.59, -0.07, -0.34], ["Zr", -0.2, -2.54, -0.66], ["Zr", -0.26, 2.56, -0.65], ["O", 1.67, -2.19, 0.2], ["O", -1.63, 1.26, -1.9], ["Hf", -0.26, -0.09, -2.82], ["O", -1.75, -1.39, -1.82], ["O", 0.8, -1.87, -2.43], ["O", 0.78, -1.88, 2.88], ["O", 1.44, 3.21, 0.29]], "-3": [["O", 1.22, 0.41, 1.51], ["O", -1.48, 1.02, 0.84], ["O", 0.92, 0.93, -1.56], ["Zr", 2.26, -0.42, -0.31], ["Zr", -0.44, 2.32, -0.66], ["Hf", -0.5, -0.4, 2.39], ["O", -1.67, -1.66, 1.13], ["Hf", -0.44, -0.36, -2.67], ["Zr", -2.72, -0.35, -0.26], ["Zr", -0.43, -2.69, -0.52], ["O", -1.86, 1.01, -1.87], ["O", 1.47, -2.42, 0.23], ["O", -2.0, -1.65, -1.76], ["O", 1.23, 2.98, 0.34], ["O", 0.55, -2.19, -2.38], ["O", 0.54, -2.18, 2.87]]}}}, "notes": {"on all the methods": ["Charges from +5 to −3 were calculated, in a supercell of 96 atoms whose images lie 10.5 Å apart. There, at one mean-value k-point, away from Γ, VASP relaxed 221 defect structures with PBEsol, and then, with r²SCAN, the best at each charge that the defect held. A relaxation stops, often at its first step in the second functional, once it is predicted to gain under 4 meV more in the first or 8 meV in the second (16 after its first step), and that gain is counted. One that runs out of steps may have up to 50 meV left. The size correction (after Kumagai and Oba) uses a static permittivity of 20 to 26 by axis. Of the structures in PBEsol, 108 began from random places, at charges of +5, +4, +3, +2, +1, 0, −1, −2 and −3, and 13 of these came to no usable end. Where PBEsol left other forms near the best there, the lowest few were relaxed in r²SCAN too. Last, 13 in PBEsol began from the best structure of a nearby charge. That stage found no clearly lower state that is counted. Since the first supercell's size can decide between close structures, three more of them, at charges of +5, +4 and +3, were relaxed in r²SCAN in a larger one too. No clearly lower state came of that.", "Only its likeliest places and some random ones were calculated, so a lower one may have been missed.", "A guest that takes a host atom's site, and leaves that atom between the others, can count as this defect too, but the search often misses such forms. The values aren't compared with those of the two as separate defects, which may cost less.", "Only the nearest neighbours are listed, so longer bonds may be left out.", "Every value leaves out spin–orbit coupling, which in r²SCAN narrows the host's gap by 0.03 eV (1%).", "The host was relaxed with its symmetry kept. On a coarser k-mesh that both codes took, VASP's gap with the supercell's PAW files differs from our DFT code's in HSE06 by −0.027 eV (−0.5%), and in DD-RSH-CAM by −0.045 eV (−0.7%). The conduction-band bottom is set by our DFT code's gap, so depths below it from VASP's cells would change by as much against VASP's own.", "DD-RSH-CAM's share of exact exchange comes from the electronic permittivity in r²SCAN, and wasn't made self-consistent. Fitted to the screening in the random-phase approximation on r²SCAN's bands, its inverse range is 1.51 Å⁻¹.", "The search can still miss a lower structure. In 91 settled defects of a random sample, twelve further random starting structures at each charge that they held lowered the least energy at some Fermi level by over 0.1 eV in 11, in r²SCAN's first supercell. The median of those falls was 0.4 eV (17% of the gap), and the largest 1.9 eV. Counting unstable charges too, 27 of 424 states fell by over 0.1 eV. This record's values include no such further random structures.", "To scale any error here, 0.1 eV is 1.8% of this crystal's gap in HSE06. The tests and other runs of ours that the methods' notes cite mostly used earlier builds of the programs."], "on r²SCAN": ["Aligned by the mean electrostatic potential, HSE06's valence-band top lies 0.73 eV below r²SCAN's, and its conduction-band bottom 0.41 eV above r²SCAN's, whose gap is 4.57 eV with the supercell's settings. Unless it is said below, a deep level stays put while those edges move, so its depth changes by that edge's shift.", "With r²SCAN, VASP also relaxed the states that are stable or nearly so in a larger supercell, of 192 atoms whose images lie 14.3 Å apart, and corrected them likewise. That changed their energies by +0.42 eV at +5, +0.38 eV at +4, +0.26 eV at +3, +0.06 eV at +2, 0.00 eV at +1, −0.01 eV at 0, −0.02 eV at −1, −0.02 eV at −2 and −0.02 eV at −3. The results include those changes, while the structures and the relaxation that follows a capture are the first cell's. Any other charge takes the change of the nearest one that was repeated. Counting from the valence-band top, the first cell alone gave (+5/+4) at 0.26 eV; (+4/+3) at 0.56 eV; (+3/+2) at 2.09 eV; (+2/+1) at 2.71 eV; (+1/0) at 3.93 eV; (0/−1) at 4.67 eV; (−1/−3) at 4.99 eV. Not all of that is settled. A still larger cell might move (+4/+3) and (+3/+2) by up to as much again, either way.", "The level (−1/−3) takes more than one electron at once, but there the charge −2 lies 0.05 eV higher, so near that a negative U isn't shown.", "At a charge of +3, it has 6 O at 1.85 to 1.94 Å, and one O atom has moved 0.7 Å towards it. At a charge of +2, with one unpaired electron and 81% of the atoms' spin on one Co, it has 5 O at 1.86 to 2.06 Å. At a charge of +4, with one unpaired electron and 61% of the atoms' spin on one Co, it has 6 O at 1.82 to 1.94 Å, and one O atom has moved 0.8 Å towards it. At a charge of +1, with two unpaired electrons and 84% of the atoms' spin on one Co, it has 5 O at 1.92 to 2.08 Å. At a charge of +5, with two unpaired electrons and 64% of the atoms' spin on one Co and one O, it has 6 O at 1.82 to 1.92 Å, and one O atom has moved 0.8 Å towards it.", "Of that relaxation, 0.28 eV is the correction for the cell's size, mostly for the ions' polarisation beyond it. The motion and its forces are only those within the cell. By the forces that set off that motion, the phonons' mean energy is 69 meV, and so the Huang–Rhys factor is 17. That makes the band 0.67 eV wide at half its height in the cold, and 0.71 eV at 300 K. The two states' parabolas cross 0.78 eV up, which is the classical barrier to capture without light. Any error in HSE06's gap passes into these energies. Stiff modes rule the phonons' mean energy, so the Huang–Rhys factor is a lower bound. This isn't the light of a transition within Co's own d or f shells, which wasn't calculated. The electron is taken from its band's edge, though by this method it first traps itself in this crystal, by 0.38 eV, which would lower the zero-phonon line by as much. In our tests of an earlier version of this method in GaN, emission peaks were 0.15 to 0.9 eV too low, or 4 to 26% of its gap.", "At a charge of +5 at least one starting structure didn't settle, or moved atoms too far out for this cell, and is left out. Where Co has a partly filled d or f shell, its levels are less sure, since r²SCAN misplaces such a shell. The spin isn't settled, since in the first supercell, with three unpaired electrons the charge of +2 lies only about 0.14 eV higher than with one. At a charge of +5 the correction for the cell's size is 2.3 eV. It takes the charge as a point, and hasn't been tested here at so high a charge, so what rests on that state is less sure than usual.", "At a charge of +5, but for the move of the valence-band top to HSE06's, holes are bound hardly more deeply than in the perfect crystal, if at all, and may lie on the host. So that charge isn't counted. At a charge of +4, but for the move of the valence-band top to HSE06's, holes are bound hardly more deeply than in the perfect crystal, if at all, and may lie on the host. So that charge isn't counted. Whether a charge more positive than +3 is stable isn't known, since that turns on an energy that this method can't give.", "These numbers aren't settled, and are only for information. With the Fermi level at the valence-band top, the formation energy came out at −5.25 eV at a charge of +5 and −5.03 eV at +4. Counted from the valence-band top, the runs put the level (+5/+4) at 0.22 eV and the level (+4/+3) at 0.44 eV.", "With the Fermi level less than 1.53 eV above the valence-band top its energy is below zero, so it would form until it had pushed the Fermi level back.", "Its structure at a charge of 0, −1 and −3 isn't described here, and may differ by bonds that are broken or made. HSE06 often makes so wide a gap too narrow, by a few tenths of an eV or, in the widest, by over 2 eV, so levels may lie further from one edge or both than is given, and one just inside the true gap may be missed. The edges' error also passes into the formation energies of charged states, and of those with a shallow or localised carrier.", "The chemical potentials rest on energies at 0 K in r²SCAN, by our DFT code, of the elements, the host and any competing phases, each relaxed within its symmetry and searched for lower magnetic states in small cells. Those phases were picked from lists of known and predicted crystals by earlier calculations and learned potentials' estimates, so one may have been missed. Unmeasured cells that seem to be only the host with a little of the guest weren't counted."], "on HSE06": ["Our DFT code then relaxed the perfect cell and 16 of the defect's structures in HSE06, on the same lattice. The perfect cell's atoms moved by up to 0.02 Å, which gained 0.13 eV, and the defect's structures were given the same moves beforehand. The valence-band top and the gap of 5.74 eV are HSE06's by our DFT code for the crystal's own cell, whose atoms were relaxed likewise, but on a k-mesh and with its symmetry kept. That widened the gap by 0.03 eV.", "The study in r²SCAN has these doubts. At a charge of +5, but for the move of the valence-band top to HSE06's, holes are bound hardly more deeply than in the perfect crystal, if at all, and may lie on the host. So that charge isn't counted. At a charge of +4, but for the move of the valence-band top to HSE06's, holes are bound hardly more deeply than in the perfect crystal, if at all, and may lie on the host. So that charge isn't counted. Whether a charge more positive than +3 is stable isn't known, since that turns on an energy that this method can't give. The hybrid started only from its structures and what those became in the other hybrid, so a level beside a charge of +5 and +4 isn't settled here either.", "At a charge of +5 the last holes include some on the host's atoms, up to 3.1 Å from the guest. Their level of 0.13 eV is hardly deeper, if at all, than that of a hole in the perfect crystal, which we estimate at 0.46 eV. So that charge isn't counted. Whether a charge more positive than +4 is stable isn't known.", "At each structure's end our DFT code searched for a lower electronic state, with the net spin free. The atoms were held in that search, so it can miss a state that is lower only once they have moved. For the states that count it found none more than 0.03 eV lower.", "At a charge of +4 the defect was also relaxed from the structure and spin that it has in DD-RSH-CAM, which gave the state that counts, whose gain on relaxing is from there. At a charge of +2 the defect was also relaxed from the structure and spin that it has in DD-RSH-CAM, which gave no clearly lower state that it holds tightly. At a charge of +1 the defect was also relaxed from the structure and spin that it has in DD-RSH-CAM, which gave no clearly lower state that it holds tightly. At a charge of −3 the defect was also relaxed from the structure and spin that it has in DD-RSH-CAM, which gave no clearly lower state that it holds tightly.", "With r²SCAN, VASP also relaxed the states that are stable or nearly so in a larger supercell, of 192 atoms whose images lie 14.3 Å apart, and corrected them likewise. That changed their energies by +0.42 eV at +5, +0.38 eV at +4, +0.26 eV at +3, +0.06 eV at +2, 0.00 eV at +1, −0.01 eV at 0, −0.02 eV at −1, −0.02 eV at −2 and −0.02 eV at −3. HSE06 wasn't run in that cell, and its energies at those charges are given the same changes. A still larger cell might move a level by up to as much again, either way. Any other charge takes the change of the nearest one that was repeated.", "As the Fermi level rises through the gap, the defect's charge seems to go from +5 to +4, then +3, then +2, then +1, then 0, then −2, then −3. (+5/+4) isn't settled, and came out 0.13 eV above the valence-band top and 5.61 eV below the conduction-band bottom. (+4/+3) isn't settled, and came out 0.19 eV above the valence-band top and 5.54 eV below the conduction-band bottom. (+3/+2) lies 1.62 eV above the valence-band top and 4.12 eV below the conduction-band bottom. (+2/+1) lies 2.84 eV above the valence-band top and 2.90 eV below the conduction-band bottom. (+1/0) lies 4.33 eV above the valence-band top and 1.41 eV below the conduction-band bottom. (0/−2) lies 5.04 eV above the valence-band top and 0.70 eV below the conduction-band bottom. It takes more than one electron at once, but there the charge −1 lies 0.01 eV higher, so near that a negative U isn't shown. (−2/−3) lies 5.46 eV above the valence-band top and 0.28 eV below the conduction-band bottom.", "Counting from the valence-band top, the study from r²SCAN's energies, in HSE06's gap of 5.71 eV on r²SCAN's structure, has (+5/+4) at 0.22 eV; (+4/+3) at 0.44 eV; (+3/+2) at 1.89 eV; (+2/+1) at 2.65 eV; (+1/0) at 3.92 eV; (0/−1) at 4.66 eV; (−1/−3) at 4.99 eV. Not all of that study's levels are settled.", "At a charge of +3, it has 6 O at 1.84 to 1.92 Å, and one O atom has moved 0.8 Å towards it. At a charge of +4, with one unpaired electron and 82% of the atoms' spin on one Co, it has 6 O at 1.82 to 1.91 Å, and one O atom has moved 0.8 Å towards it. At a charge of +2, with three unpaired electrons and 84% of the atoms' spin on one Co, it has 6 O at 1.90 to 2.19 Å. At a charge of +5, with two unpaired electrons and 79% of the atoms' spin on one Co and one O, it has 6 O at 1.80 to 1.89 Å, and one O atom has moved 0.8 Å towards it. At a charge of +1, with two unpaired electrons and 86% of the atoms' spin on one Co, it has 5 O at 1.94 to 2.08 Å.", "The defect's own relaxation in HSE06 gained 0.11 eV at +5, 0.08 eV at +4, 0.04 eV at +3, 0.10 eV at +2, 0.03 eV at +1, 0.02 eV at 0, 0.04 eV at −1, 0.05 eV at −2 and 0.02 eV at −3.", "At a charge of +2 the defect can capture an electron from the conduction-band bottom, which frees 2.90 eV. The atoms then move, by 3.3 amu^½ Å in mass-weighted distance, and give 0.95 eV to phonons, so the emission peaks at 1.95 eV. Of that relaxation, 0.31 eV is the correction for the cell's size, mostly for the ions' polarisation beyond it. The motion and its forces are only those within the cell. By the forces that set off that motion, the phonons' mean energy is 63 meV, and so the Huang–Rhys factor is 15. That makes the band 0.58 eV wide at half its height in the cold, and 0.63 eV at 300 K. The two states' parabolas cross 1.0 eV up, which is the classical barrier to capture without light. Any error in HSE06's gap passes into these energies. Stiff modes rule the phonons' mean energy, so the Huang–Rhys factor is a lower bound. This isn't the light of a transition within Co's own d or f shells, which wasn't calculated. This hybrid's light, as it's calculated here, wasn't checked against measurement.", "At a charge of +5 at least one starting structure didn't settle, or moved atoms too far out for this cell, and is left out. Where Co has a partly filled d or f shell, its levels are less sure, since its starting structures and spins come from semilocal functionals, and a hybrid too can misplace such a shell. That near the valence-band top, and at so high a charge, (+5/+4) and (+4/+3) may not lie in the gap at all, given the error of the correction for the cell's size. That near the conduction-band bottom, and at so high a charge, (−2/−3) may not lie in the gap at all, given the error of the correction for the cell's size. At a charge of +5 the correction for the cell's size is 1.6 eV. It takes the charge as a point, and hasn't been tested here at so high a charge, so what rests on that state is less sure than usual.", "HSE06 often makes so wide a gap too narrow, by a few tenths of an eV or, in the widest, by over 2 eV, so levels may lie further from one edge or both than is given, and one just inside the true gap may be missed.", "The search can miss holes that are trapped on separate anions, and the hybrid was given a further start for them only where its notes say so, on one choice of atoms. So a state with several holes may lie lower than any here, by some tenths of an eV or more, which would move or add levels on the valence band's side."], "on DD-RSH-CAM": ["Our DFT code then relaxed the perfect cell and 16 of the defect's structures in DD-RSH-CAM, on the same lattice. The perfect cell's atoms moved by up to 0.06 Å, which gained 0.25 eV, and the defect's structures were given the same moves beforehand. The valence-band top and the gap of 6.72 eV are DD-RSH-CAM's by our DFT code for the crystal's own cell, whose atoms were relaxed likewise, but on a k-mesh and with its symmetry kept. That widened the gap by 0.06 eV. DD-RSH-CAM's share of exact exchange falls from 100% at short range to 20% at long range, which is the inverse of the crystal's electronic permittivity, and is half way between at 0.3 Å. Where a band edge is made of d levels whose shell isn't full, DD-RSH-CAM's gap can be far too wide: by 1 to 3 eV in the monoxides from MnO to NiO (Liu et al., 2020, J. Phys.: Condens. Matter 32, 015502). In our tests it is 0.7 eV too wide in TiO₂, whose shell is empty, and in LiCoO₂, whose cobalt has no moment, it is 6.5 eV where HSE06 gives 4.2.", "The study in r²SCAN has these doubts. At a charge of +5, but for the move of the valence-band top to HSE06's, holes are bound hardly more deeply than in the perfect crystal, if at all, and may lie on the host. So that charge isn't counted. At a charge of +4, but for the move of the valence-band top to HSE06's, holes are bound hardly more deeply than in the perfect crystal, if at all, and may lie on the host. So that charge isn't counted. Whether a charge more positive than +3 is stable isn't known, since that turns on an energy that this method can't give. The hybrid started only from its structures and what those became in the other hybrid, so a level beside a charge of +5 and +4 isn't settled here either.", "At a charge of +5 the last holes include some on the host's atoms, up to 3.1 Å from the guest. Their level of 0.73 eV is hardly deeper, if at all, than that of a hole in the perfect crystal, which we estimate at 1.25 eV. So that charge isn't counted. Whether a charge more positive than +3 is stable isn't known.", "At each structure's end our DFT code searched for a lower electronic state, with the net spin free. The atoms were held in that search, so it can miss a state that is lower only once they have moved. At a charge of +2 the state that counts is that search's, with three unpaired electrons, and lies 0.93 eV below the state with one unpaired electron from which the search began, which is part of its gain on relaxing. At a charge of −3 the state that counts is that search's, with opposed moments and no net spin, and lies 0.96 eV below the state with no net spin from which the search began, which is part of its gain on relaxing.", "At a charge of +4 the defect was also relaxed from the structure and spin that it has in HSE06, which gave no clearly lower state that it holds tightly. At a charge of +2 the defect was also relaxed from the structure and spin that it has in HSE06, which gave no clearly lower state that it holds tightly. At a charge of +1 the defect was also relaxed from the structure and spin that it has in HSE06, which gave no clearly lower state that it holds tightly. At a charge of −3 the defect was also relaxed from the structure and spin that it has in HSE06, which gave no clearly lower state that it holds tightly.", "With r²SCAN, VASP also relaxed the states that are stable or nearly so in a larger supercell, of 192 atoms whose images lie 14.3 Å apart, and corrected them likewise. That changed their energies by +0.42 eV at +5, +0.38 eV at +4, +0.26 eV at +3, +0.06 eV at +2, 0.00 eV at +1, −0.01 eV at 0, −0.02 eV at −1, −0.02 eV at −2 and −0.02 eV at −3. DD-RSH-CAM wasn't run in that cell, and its energies at those charges are given the same changes. A still larger cell might move a level by up to as much again, either way. Any other charge takes the change of the nearest one that was repeated.", "As the Fermi level rises through the gap, the defect's charge seems to go from +5 to +3, then +2, then +1, then 0, then −1, then −2, then −3. (+5/+3) isn't settled, and came out 0.73 eV above the valence-band top and 6.00 eV below the conduction-band bottom. It takes more than one electron at once (negative U), and there the charge +4 lies 0.20 eV higher. (+3/+2) lies 1.25 eV above the valence-band top and 5.47 eV below the conduction-band bottom. (+2/+1) lies 4.43 eV above the valence-band top and 2.29 eV below the conduction-band bottom. (+1/0) lies 5.45 eV above the valence-band top and 1.27 eV below the conduction-band bottom. (0/−1) lies 5.60 eV above the valence-band top and 1.12 eV below the conduction-band bottom. (−1/−2) lies 6.01 eV above the valence-band top and 0.71 eV below the conduction-band bottom. (−2/−3) lies 6.72 eV above the valence-band top and 0.00 eV below the conduction-band bottom.", "Counting from the valence-band top, the study from r²SCAN's energies, in HSE06's gap of 5.7 eV, has (+5/+4) at 0.22 eV; (+4/+3) at 0.44 eV; (+3/+2) at 1.89 eV; (+2/+1) at 2.65 eV; (+1/0) at 3.92 eV; (0/−1) at 4.66 eV; (−1/−3) at 4.99 eV. Not all of that study's levels are settled.", "At a charge of +3, it has 6 O at 1.83 to 1.92 Å, and one O atom has moved 0.8 Å towards it. At a charge of +2, with three unpaired electrons and 89% of the atoms' spin on one Co, it has 6 O at 1.91 to 2.14 Å. At a charge of +5, with two unpaired electrons and 80% of the atoms' spin on one Co and one O, it has 6 O at 1.81 to 1.89 Å, and one O atom has moved 0.8 Å towards it. At a charge of +1, with two unpaired electrons and 87% of the atoms' spin on one Co, it has 6 O at 1.97 to 2.31 Å. At a charge of 0, with one unpaired electron and 66% of the atoms' spin on one Co, it has 5 O at 1.96 to 2.08 Å.", "The defect's own relaxation in DD-RSH-CAM gained 0.28 eV at +5, 0.24 eV at +4, 0.15 eV at +3, 1.11 eV at +2, 0.11 eV at +1, 0.09 eV at 0, 0.10 eV at −1, 0.22 eV at −2 and 1.10 eV at −3.", "At a charge of +1 the defect can capture a hole from the valence-band top, which frees 4.43 eV. The atoms then move, by 2.5 amu^½ Å in mass-weighted distance, and give 1.13 eV to phonons, so the emission peaks at 3.30 eV. Of that relaxation, 0.36 eV is the correction for the cell's size, mostly for the ions' polarisation beyond it. The motion and its forces are only those within the cell. By the forces that set off that motion, the phonons' mean energy is 64 meV, and so the Huang–Rhys factor is 18. That makes the band 0.64 eV wide at half its height in the cold, and 0.69 eV at 300 K. The two states' parabolas cross 2.4 eV up, which is the classical barrier to capture without light. Any error in DD-RSH-CAM's gap passes into these energies. Stiff modes rule the phonons' mean energy, so the Huang–Rhys factor is a lower bound. This isn't the light of a transition within Co's own d or f shells, which wasn't calculated. This hybrid's light, as it's calculated here, wasn't checked against measurement.", "At a charge of +5 at least one starting structure didn't settle, or moved atoms too far out for this cell, and is left out. Where Co has a partly filled d or f shell, its levels are less sure, since its starting structures and spins come from semilocal functionals, and a hybrid too can misplace such a shell. That near the conduction-band bottom, and at so high a charge, (−2/−3) may not lie in the gap at all, given the error of the correction for the cell's size. At a charge of +5 the correction for the cell's size is 1.6 eV. It takes the charge as a point, and hasn't been tested here at so high a charge, so what rests on that state is less sure than usual.", "The charge 0 is stable by only 0.07 eV, which is within this method's error, so it may not be stable at all.", "The search can miss holes that are trapped on separate anions, and the hybrid was given a further start for them only where its notes say so, on one choice of atoms. So a state with several holes may lie lower than any here, by some tenths of an eV or more, which would move or add levels on the valence band's side.", "No charge more positive than +5 was calculated, though it may reach one, so a level may be missing, and the formation energy too high."]}, "run_times": ["HSE06 single point, with a search for lower states, in our DFT code (96 atoms): 25 s on one H100.", "HSE06 relaxation, with a search for lower states, in our DFT code (96 atoms): 19 s on one H200.", "HSE06 band edges of the host in our DFT code (12 atoms): 17 s on 16 vCPUs (AMD EPYC).", "HSE06 relaxation of the host's own cell in our DFT code (12 atoms): 60 s on 8 vCPUs (Intel Xeon).", "HSE06 band edges of the host in our DFT code (12 atoms): 54 s on 8 vCPUs (Intel Xeon).", "HSE06 relaxation, with a search for lower states, in our DFT code, 17 runs (97 atoms): 1,756 to 5,209 s each on 8 vCPUs (AMD EPYC, Intel Xeon).", "DD-RSH-CAM single point, with a search for lower states, in our DFT code (96 atoms): 37 s on one H200.", "DD-RSH-CAM relaxation, with a search for lower states, in our DFT code (96 atoms): 30 s on one H200.", "DD-RSH-CAM band edges of the host in our DFT code (12 atoms): 31 s on 16 vCPUs (AMD EPYC).", "DD-RSH-CAM relaxation of the host's own cell in our DFT code (12 atoms): 119 s on 8 vCPUs (AMD EPYC).", "DD-RSH-CAM band edges of the host in our DFT code (12 atoms): 67 s on 8 vCPUs (AMD EPYC).", "DD-RSH-CAM relaxation, with a search for lower states, in our DFT code, 17 runs (96 to 97 atoms): 5,227 to 22,024 s each on 8 vCPUs (AMD EPYC, Intel Xeon).", "HSE06 single point, with a search for lower states, in our DFT code (97 atoms): 1,053 s on 8 vCPUs (Intel Xeon).", "DD-RSH-CAM single point, with a search for lower states, in our DFT code (97 atoms): 1,722 s on 8 vCPUs (AMD EPYC).", "HSE06 single point of a reference in our DFT code (2 atoms): 372 s on 8 vCPUs (AMD EPYC).", "r²SCAN single point, with a search for lower states, in our DFT code, 9 runs (96 to 97 atoms): 91 to 873 s each on 8 vCPUs (AMD EPYC, Intel Xeon).", "r²SCAN single point of a reference in our DFT code (2 atoms): 17 s on 8 vCPUs (AMD EPYC).", "G₀W₀ of the host in our DFT code (12 atoms): 27 s on 16 vCPUs (AMD EPYC).", "G₀W₀ of a doped supercell in our DFT code, 2 runs (97 atoms): 105 to 110 s each on 16 vCPUs (AMD EPYC)."]}